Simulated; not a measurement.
{"formula": "Cs2VH4F10", "space_group": "P2_1/c", "property": "effective masses", "method": {"name": "r²SCAN+U without spin–orbit coupling or phonons, as the bare bands' conductivity masses, averaged over each edge's carriers at 300 K", "program": "The DFT code and BoltzTraP2 26.3.1"}, "notes": ["A carrier's mass is the harmonic mean over directions.", "The distance to the next band is the least at one k-point, among the states within 0.1 eV of the edge.", "A density-of-states mass is that of one band with both spins which would hold as many carriers.", "The moments are held in their order, which a real crystal may have lost at 300 K. Another order, even of nearly the same energy, can halve or double a heavy mass.", "Values are capped at 50 mₑ. A heavier mass is only rough, and the interpolation's noise can make it far too light.", "These masses can depend strongly on the U, and with the same U two codes differed by a quarter in one of our tests. Real carriers in such a crystal may hop as small polarons, which are left out.", "Coordinates of k are in the reciprocal axes of the conventional cell.", "The remaining notes are on the crystal's structure and ground state.", "In our tests on five chlorides and bromides, the gap in r²SCAN with a U was up to 1.5 eV too narrow. We have tested no fluoride, whose gap may be several eV too narrow.", "r²SCAN+U can choose the wrong magnetic order, or give one to a crystal that really has none.", "A U can give moments to a compound with one d electron that really has none, as it does the metal SrVO₃, and VO₂, whose ions really pair."], "caution": "Some of these results are doubtful; see the notes after them.", "structure": {"cell": {"a": 7.626, "b": 7.054, "c": 10.404, "beta": 116.34}, "sites": [["Cs", "4e", 0.3618, 0.2188, 0.8336], ["V", "2a", 0, 0, 0], ["H", "4e", 0.1765, 0.5989, 1.0017], ["H", "4e", 0.2221, 0.7049, 0.7695], ["F", "4e", 0.0252, 0.7497, 0.4485], ["F", "4e", 0.051, 0.5809, 0.6861], ["F", "4e", 0.257, 0.0365, 0.0599], ["F", "4e", 0.2811, 0.5073, 0.0362], ["F", "4e", 0.3422, 0.7253, 0.3202]], "relaxed_in": "r²SCAN+U (U = 1 eV on V)", "starting_structure": "a guess, made by putting other elements into another crystal's structure, and relaxing or resizing it with learned potentials"}, "values": {"electron_mass_mₑ": "over 50", "electron_masses_by_direction_mₑ": {"at 3° from c": "over 50", "along b": "over 50", "at 3° from the normal to the bc plane": "over 50"}, "electron_density_of_states_mass_mₑ": 24, "effective_density_of_conduction_states_at_300_K_per_cm3": 2.9e+21, "conduction_bottom_at": "zone-boundary point k = (0.5, 0, 0)", "distance_to_the_next_conduction_band_of_its_spin_eV": 0.0, "distance_to_the_conduction_bottom_of_the_other_spin_eV": 0.75, "hole_mass_mₑ": "over 50", "hole_masses_by_direction_mₑ": {"at 2° from c": "over 50", "along b": "over 50", "at 2° from the normal to the bc plane": "over 50"}, "hole_density_of_states_mass_mₑ": 19, "effective_density_of_valence_states_at_300_K_per_cm3": 2.1e+21, "valence_top_at": "Γ", "distance_to_the_next_valence_band_of_its_spin_eV": 0.0, "distance_to_the_valence_top_of_the_other_spin_eV": 2.52}, "ground_state": {"method": "r²SCAN+U", "program": "dft", "energy_above_hull_meV_per_atom": 0, "magnetic_order": "ferromagnetic", "kind_of_order_is_decided_in_this_method": false}, "notes_on_the_results": {"notes": ["The conduction band comes within 0.02 eV of its bottom at Γ too.", "Electrons, whose edge lies at the zone-boundary point k = (0.5, 0, 0): 250 mₑ at 3° from c, 360 along b and 1100 at 3° from the normal to the bc plane, with a harmonic mean of 390. Their band comes within 0.02 eV of that edge at Γ, where the gap counts as direct. Their density-of-states mass, that of one band with both spins which would hold as many carriers as all their valleys do, is 23.9 mₑ. At the edge's own wavevector, the next band of its spin lies 0.02 eV higher. Among the states within 0.1 eV of the edge, that vertical distance falls to zero. The other spin's edge lies about 0.75 eV higher.", "Holes, whose edge lies at Γ: 120 mₑ at 2° from c, 230 along b and 1900 at 2° from the normal to the bc plane, with a harmonic mean of 220. Their density-of-states mass, that of one band with both spins which would hold as many carriers as all their valleys do, is 19.1 mₑ. At the edge's own wavevector, the next band of its spin lies 0.04 eV lower. Among the states within 0.1 eV of the edge, that vertical distance falls to zero. The other spin's edge lies about 2.52 eV lower.", "The gap of these bands, 1.61 eV, is well under HSE06's, 3.56, but HSE06 can overstate the gaps of such compounds, so either may be the nearer.", "The interpolation failed our checks on a uniform k-mesh of 96 points, so these masses are from one of 280, with any finer points near the band edges.", "A check of the slopes at some points suggests that the interpolation makes the holes about 9% too heavy.", "The remaining notes are on the crystal's structure and ground state.", "The magnetic order is undecided, since the lowest states are too close to rank with confidence."], "on_the_method": {"known_error": "We have no test on magnets or on bands as narrow as its electrons' and holes', whose masses depend strongly on the functional and the U, and whose real carriers often hop as small polarons."}}, "run_times": {"this_property": ["r²SCAN+U single point with band energies, 9 runs (34 atoms, 100 k-points, spin-polarised): from 35 s (bands at 24 k-points) to 4.0 min (bands at 320 k-points) on 16 vCPUs (Intel Xeon), summing to 16 min.", "BoltzTraP2, band interpolation and Boltzmann transport, 2 runs (34 atoms, 6 bands): 2 s (35 irreducible k-points) and 3 s (112 irreducible k-points) on 4 vCPUs (Intel Xeon).", "Together these used 4.1 vCPU-hours."]}}